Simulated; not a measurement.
{"material": "amorphous Hf₅₅Zr₂₉Si₁₆ oxide", "nominal_atomic_percent": {"Hf": 18.33, "O": 66.67, "Si": 5.33, "Zr": 9.67}, "how_its_cells_were_made": "The learned potential PET-MAD-S 1.6 cooled 6 melts of about 100 atoms (starting temperature 4200 to 4500 K) at 93 to 99 K/ps, with its pressure corrected to DFT's, to 45% of their starting temperature, and then to 300 K in a few ps. VASP, in r²SCAN+rVV10 without spin, then relaxed each glass's atoms and volume at 0 K. Springs kept the hot anions from pairing. So fast a quench leaves more disorder than a real glass has, and the composition may really crystallise or unmix.", "cell": "Number 6 of 6. One cell's values scatter about the glass's.", "atoms_in_the_cell": {"Hf": 19, "O": 68, "Si": 5, "Zr": 10}, "structure": {"method": "A learned potential's quench, last relaxed in r²SCAN+rVV10 by our DFT code.", "cubic_cell_side_angstrom": 10.8, "positions_angstrom": {"Hf": [[9.72, 9.7, 0.62], [5.18, 6.52, 2.24], [9.33, 0.74, 3.99], [1.69, 4.3, 7.55], [6.12, 5.82, 7.84], [7.22, 9.87, 2.45], [10.41, 6.38, 4.82], [4.53, 2.05, 2.47], [8.05, 2.36, 1.5], [2.41, 4.95, 4.36], [9.13, 7.78, 7.37], [2.48, 4.34, 0.43], [0.24, 7.05, 9.71], [7.32, 9.42, 9.4], [4.6, 7.65, 5.44], [1.5, 9.07, 4.91], [10.63, 4.02, 2.66], [9.31, 4.41, 9.36], [3.89, 9.59, 2.3]], "O": [[5.37, 0.17, 2.21], [0.51, 0.4, 1.21], [6.12, 2.85, 1.37], [1.68, 9.3, 2.67], [3.61, 2.48, 0.61], [7.3, 4.47, 9.16], [9.39, 10.03, 2.6], [1.52, 7.11, 4.04], [1.73, 1.1, 9.18], [9.83, 2.13, 2.62], [0.38, 3.71, 9.24], [3.29, 4.39, 6.21], [0.34, 8.25, 0.57], [7.61, 1.07, 2.95], [6.36, 3.96, 6.75], [2.87, 8.53, 9.02], [3.73, 3.5, 3.7], [10.2, 0.56, 7.01], [2.08, 10.41, 6.47], [7.02, 6.13, 3.23], [1.0, 3.6, 4.1], [0.91, 3.2, 1.04], [5.5, 8.78, 9.89], [2.83, 0.72, 2.56], [10.31, 6.31, 2.67], [1.87, 6.26, 8.33], [10.27, 0.07, 9.77], [5.59, 9.41, 6.1], [8.69, 6.52, 5.92], [1.65, 6.14, 0.05], [7.97, 9.52, 7.24], [3.53, 10.11, 0.27], [7.75, 10.45, 0.5], [0.24, 8.5, 8.2], [0.62, 0.21, 4.06], [9.67, 5.82, 10.78], [1.86, 5.17, 2.32], [7.32, 0.54, 8.93], [6.56, 6.02, 0.71], [4.25, 5.0, 1.19], [7.78, 10.06, 4.67], [4.46, 1.24, 4.67], [2.85, 3.64, 9.22], [8.58, 4.21, 1.83], [9.0, 2.88, 7.81], [9.1, 2.58, 10.53], [0.94, 5.44, 5.93], [7.32, 7.32, 8.29], [3.5, 7.65, 1.68], [6.52, 0.93, 6.45], [0.65, 2.82, 6.76], [6.29, 3.46, 4.17], [8.18, 8.23, 1.56], [4.82, 5.38, 9.26], [9.07, 8.48, 9.75], [9.12, 2.15, 5.37], [3.58, 9.31, 4.44], [4.14, 6.28, 4.01], [9.92, 6.04, 8.26], [6.11, 6.37, 5.79], [4.22, 10.66, 8.56], [9.34, 4.68, 4.33], [2.62, 7.88, 6.3], [5.59, 2.55, 9.46], [5.65, 8.49, 2.78], [4.46, 7.08, 7.47], [4.07, 1.97, 7.19], [10.52, 8.35, 5.6]], "Si": [[2.91, 7.39, 7.84], [7.04, 10.21, 6.1], [4.06, 9.48, 9.7], [10.0, 2.16, 6.71], [1.32, 0.13, 2.58]], "Zr": [[7.4, 4.96, 4.83], [0.72, 10.45, 8.12], [4.06, 0.15, 6.28], [3.71, 1.81, 9.39], [4.79, 3.1, 5.51], [5.72, 4.35, 10.63], [8.41, 6.29, 1.59], [1.49, 7.19, 1.92], [7.01, 2.21, 8.06], [0.25, 1.88, 10.42]]}}, "density": {"method": "The volume that VASP's r²SCAN+rVV10 gave after the learned potential's quench.", "known_error": "It was 4% from the measured density (root mean square) in 45 oxide glasses and dense films.", "g_per_cm3": 7.29}, "thermal_conductivity": {"method": "Calculated by the harmonic theory of Allen and Feldman, in r²SCAN+rVV10 without spin, by our plane-wave PAW DFT code. That relaxed the cell's atoms again at its volume, to 0.003 eV/Å, and found its force constants by perturbation theory, at 500 eV and Γ. They were interpolated to 4×4×4 wavevectors, with the long-ranged forces of the Born charges. A mode's diffusivity sums its couplings to the others by the heat flux, and we gave that sum's delta function a Gaussian's standard deviation of 1.2 meV, which is four spacings of the lower half of the modes. The modes have Bose–Einstein statistics, and the structure is frozen at every temperature. Anharmonicity, the long free paths of sound waves, any electrons' heat and a film's interfaces are left out.", "known_error": "It usually reads low, and it failed its check on films. For about 55 bulk oxide glasses at room temperature, it gave a median 0.8 of the measured value, and 0.65 to 1.1 for eight in ten. About a quarter of those were measured as diffusivities, which we multiplied by our own heat capacities. For 19 oxide and nitride films the median was 0.8 too, but that range was 0.5 to 1.6, and it predicted the changes between one laboratory's films no better than assuming none. In–Zn and In–Ga–Zn oxides read 0.45 to 0.75, and no oxide of Hf or Zr could be checked. Other temperatures are nearly unchecked, and the cold values can be much lower still, as Si₃N₄'s was at 100 K.", "at_300_k_w_per_m_k": 0.825, "along_x_y_and_z_at_300_k_w_per_m_k": [0.85, 0.823, 0.802], "by_temperature_w_per_m_k": {"100 K": 0.403, "150 K": 0.559, "200 K": 0.678, "250 K": 0.763, "300 K": 0.825, "400 K": 0.903, "500 K": 0.947, "600 K": 0.974}}, "dielectric_response": {"method": "Perturbation theory in r²SCAN+rVV10 by our DFT code, on a shifted 2×2×2 mesh, with the ions' part from the harmonic modes at Γ. One soft mode can dominate that part in a cell.", "known_error": "These weren't themselves checked against measurements. In 356 oxide cells both constants were a median 2% above those of a method in VASP, whose static constant erred by about 25% against measured oxides. That one was 1.6 to 1.8 times too high for five of nine films with much La or Zr, and only 0.4 to 0.6 of the four highest measured constants, those of Nb₂O₅, SrTa₂O₆, LaLuO₃ and a bismuth borate.", "electronic_dielectric_constant": 4.19, "static_dielectric_constant": 18.1, "mean_born_charges_e": {"Hf": 5.03, "O": -2.42, "Si": 3.58, "Zr": 5.12}}, "run_times": ["r²SCAN+rVV10 relaxation, perturbation theory with a field and Allen–Feldman sums in our DFT code (102 atoms): 994 s on 16 vCPUs (AMD EPYC)."]}